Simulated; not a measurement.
{"formula": "Ru2MnAl", "space_group": "Fm-3m", "property": "surface energy and work function", "of": {"face": "(1 1 0)", "termination": "Ru2MnAl, with Ru2MnAl at 2.10 Å beneath it as cut"}, "method": {"name": "r²SCAN on a slab", "program": "dft", "known_error": "In our r²SCAN tests on four faces of Fe and Ni, work functions were 0.25 to 1.0 eV too low, and Fe's mean surface energy matched measurement; other magnets' are untested."}, "notes": ["The slab was started in the crystal's magnetic order, and no other was tried at the face.", "The surface stress is rough: in our test on one face of a metal, it went from 0.8 to 1.9 N/m with the mesh and the thickness.", "The moments are sizes, for each element's outermost atoms, however deep those lie. Each is within a sphere whose radius is about 0.4 of its atom's shortest bond, so a change in that bond at the face changes the value by that alone.", "The cut breaks 16.0 Mn–Al (2.97 Å), 16.0 Ru–Al (2.58 Å), 16.0 Ru–Mn (2.58 Å) and 16.0 Ru–Ru (2.97 Å) bonds per nm², for the two new faces together.", "The slab is bare and stoichiometric. A learned potential (PET-OMat) chose its cut and starting positions, from which r²SCAN relaxed it. A reconstruction may have been missed, and no other thickness was tried.", "The remaining notes are on the crystal's structure and ground state.", "r²SCAN can give a metal moments that are too large, or that the real one lacks, and can choose the wrong order."], "values": {"surface_energy_J_per_m2": 2.64, "work_function_eV": 4.6, "tensile_surface_stress_averaged_over_directions_N_per_m": 1.9, "outer_atoms_move_out_from_slab_middle_A": {"Al": 0.03, "Mn": 0.03, "Ru": -0.07}, "moment_within_spheres_of_topmost_atoms_μB": {"Mn": 3.62}, "their_moment_within_spheres_in_the_crystal_μB": {"Mn": 2.97}}, "structure": {"cell": {"a": 5.946}, "sites": [["Ru", "8c", 0.25, 0.25, 0.25], ["Mn", "4a", 0, 0, 0], ["Al", "4b", 0.5, 0.5, 0.5]], "relaxed_in": "r²SCAN", "starting_structure": "a calculated one from the Open Quantum Materials Database", "slab": {"atoms": 40, "thickness_A": 10.5, "surface_cell": {"a": 7.27, "b": 7.29, "gamma": 109.5}}}, "ground_state": {"method": "r²SCAN", "program": "dft", "energy_above_hull_meV_per_atom": 0, "magnetic_order": "antiferromagnetic"}, "run_times": {"this_property": ["The learned potential PET-OMat, first guess at the structure, which DFT may not use (8 atoms): 9 s on 4 vCPUs (Intel Xeon).", "The learned potential PET-OMat, screening and relaxations of candidate slabs, 3 runs (at most 96 atoms): from 28 s (1 face) to 73 s (7 faces) on 16 vCPUs (AMD EPYC), summing to 2.2 min.", "r²SCAN relaxation in a fixed cell, 5 runs (spin-polarised, cell with vacuum): from 31 s (40 atoms, 25 k-points, 5 steps) to 4.6 min (32 atoms, 45 k-points, 7 steps) on 16 vCPUs (Intel Xeon), summing to 9.0 min.", "r²SCAN single point, 9 runs (spin-polarised): from 22 s (16 atoms, 169 k-points, cell with vacuum) to 3.9 min (32 atoms, 104 k-points, cell with vacuum) on 16 vCPUs (Intel Xeon), summing to 15 min.", "Together these used 6.9 vCPU-hours.", "These runs were for 5 cuts of its faces together."]}}